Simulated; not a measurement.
{"formula": "NdTe2", "space_group": "P4/nmm", "property": "plasma frequency and Fermi velocity", "method": {"name": "r²SCAN+rVV10", "program": "Our DFT code and BoltzTraP2 26.3.1", "known_error": "In our tests on 28 metals, its plasma frequencies missed the measured ones by 13% in the median and were mostly too high, most of all in the magnets Fe and FeSn, at 1.7 and 2.6 times the measured."}, "notes": ["BoltzTraP2 interpolated the bands from 4851 irreducible k-points. The sums over the Fermi surface are at 300 K, without spin–orbit coupling. The plasma frequency is Drude's, unscreened. All electrons are taken to have one mean free path λ, which isn't calculated. Correlations that make electrons heavier are left out.", "The remaining notes are on the crystal's structure and ground state.", "Nd is calculated as trivalent, with its 4f electrons held in the core, so their moment and levels are left out. Its PAW file is pslibrary's, regenerated with an added f projector that was set by agreement with VASP.", "The ground state's values with spin–orbit coupling are our DFT code's without it, plus the changes that VASP finds in r²SCAN, since our DFT code can't add it with our PAW files that hold 4f electrons in the core."], "structure": {"origin_choice": 2, "cell": {"a": 4.498, "c": 9.087}, "sites": [["Nd", "2c", 0.25, 0.25, 0.2711], ["Te", "2a", 0.75, 0.25, 0], ["Te", "2c", 0.25, 0.25, 0.6305]], "relaxed_in": "r²SCAN+rVV10", "starting_structure": "a calculated one from the Materials Project"}, "values": {"plasma_frequency_eV": 4.86, "rms_fermi_velocity_1e5_m_per_s": 12.6, "resistivity_times_mean_free_path_1e-16_ohm_m2": 27.4, "lowest_plasma_frequency_eV": 0.52, "highest_plasma_frequency_eV": 5.94, "resistivity_times_mean_free_path_along_best_axis_1e-16_ohm_m2": 18.5, "resistivity_times_mean_free_path_along_worst_axis_1e-16_ohm_m2": 890}, "ground_state": {"method": "r²SCAN+rVV10", "program": "our DFT code", "energy_above_hull_meV_per_atom": 12, "magnetic_order_without_4f_moments": "none"}, "notes_on_the_results": {"notes": ["The plasma frequency is 5.94 eV in the ab plane and 0.52 along c, with a root mean square of 4.86. On their own k-mesh, these sums have 0.17 states per eV and atom at the Fermi level.", "The resistivity times λ is 18.5 × 10⁻¹⁶ Ω m² in the ab plane and 890 along c, with a harmonic mean of 27.4."]}, "run_times": {"this_property": ["Our DFT code, r²SCAN+rVV10 single point with band energies (6 atoms, 216 k-points, bands at 50 k-points): 12 s on 4 vCPUs (AMD EPYC).", "Our DFT code, r²SCAN+rVV10 single point with band energies, 11 runs (6 atoms, 216 k-points): from 8 s (bands at 126 k-points) to 44 s (bands at 2,425 k-points) on 16 vCPUs (AMD EPYC), summing to 3.3 min.", "BoltzTraP2, band interpolation and Boltzmann transport, 5 runs (6 atoms, 3 bands): from 4 s (126 irreducible k-points) to 19 s (1,800 irreducible k-points) on 4 vCPUs (AMD EPYC), summing to 38 s.", "BoltzTraP2, band interpolation and Boltzmann transport (6 atoms, 3 bands, 4,851 irreducible k-points): 2.1 min on 32 vCPUs (AMD EPYC).", "Together these used 2.0 vCPU-hours."]}}